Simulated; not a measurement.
{"formula": "Mg2In2Bi", "space_group": "P4/mbm", "property": "electric field gradients and quadrupole couplings", "method": {"name": "r²SCAN+rVV10", "program": "dft", "known_error": "In our tests on 74 crystals, 83 quadrupole couplings of various elements lay typically 10% from the measured ones, and within 25% four times in five, though small ones can be far off."}, "notes": ["Spin–orbit coupling is left out, which can move the gradients at and beside In and Bi. In our tests it moved some heavy elements' by next to nothing, and Bi's in Bi₂Se₃ by over half."], "caution": "Some of these results are doubtful; see the notes after them.", "values": {"sites": null}, "structure": {"cell": {"a": 8.751, "c": 3.244}, "sites": [["Mg", "4g", 0.1766, 0.6766, 0], ["In", "4h", 0.3768, 0.8768, 0.5], ["Bi", "2b", 0, 0, 0.5]], "relaxed_in": "r²SCAN+rVV10", "starting_structure": "a calculated one from the Alexandria database"}, "ground_state": {"method": "r²SCAN+rVV10", "program": "dft", "energy_above_hull_meV_per_atom": 144, "magnetic_order": "none"}, "notes_on_the_results": {"notes": ["The gradients are for atoms at rest. Vzz is the tensor's principal value of largest size, in 10²¹ V/m², and η its asymmetry. C_Q is the size of eQVzz/h, for ²⁰⁹Bi, which has spin 9/2 and Q = −422 mb (arXiv:2503.19488). None is given as a value, since a gradient at Bi didn't settle.", "The gradient at Bi didn't settle, since its Vzz of about −0.32 changes by 2.77 on a coarser mesh of k-points.", "Vzz at other sites: Mg +1.37, In +5.18.", "At another element's site that isn't called unsure, a coarser mesh of k-points may change the gradient by up to a quarter, or by 0.04 × 10²¹ V/m² where it is small."]}, "run_times": {"this_property": ["r²SCAN+rVV10 single point with electric field gradients, 2 runs (10 atoms, 800 eV cutoff): 37 s (792 k-points) and 68 s (1,568 k-points) on 16 vCPUs (Intel Xeon)."]}}